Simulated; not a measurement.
{"formula": "LaZnGa6", "space_group": "P4/mmm", "property": "plasma frequency and Fermi velocity", "method": {"name": "r²SCAN", "program": "The DFT code and BoltzTraP2 26.3.1", "known_error": "In our tests on 28 metals, its plasma frequencies missed the measured ones by 13% in the median and were mostly too high, most of all in the magnets Fe and FeSn, at 1.7 and 2.6 times the measured."}, "notes": ["BoltzTraP2 interpolated the bands from 2025 irreducible k-points. The sums over the Fermi surface are at 300 K, without spin–orbit coupling. The plasma frequency is Drude's, unscreened. All electrons are taken to have one mean free path λ, which isn't calculated. Correlations that make electrons heavier are left out."], "values": {"plasma_frequency_eV": 5.96, "rms_fermi_velocity_1e5_m_per_s": 9.9, "resistivity_times_mean_free_path_1e-16_ohm_m2": 14.7, "lowest_plasma_frequency_eV": 3.18, "highest_plasma_frequency_eV": 6.95, "resistivity_times_mean_free_path_along_best_axis_1e-16_ohm_m2": 11.1, "resistivity_times_mean_free_path_along_worst_axis_1e-16_ohm_m2": 40.9}, "structure": {"cell": {"a": 4.556, "c": 7.491}, "sites": [["La", "1a", 0, 0, 0], ["Zn", "1b", 0, 0, 0.5], ["Ga", "2h", 0.5, 0.5, 0.1631], ["Ga", "4i", 0, 0.5, 0.3271]], "relaxed_in": "r²SCAN", "starting_structure": "a calculated one from the Alexandria database"}, "ground_state": {"method": "r²SCAN", "program": "dft", "energy_above_hull_meV_per_atom": 0, "magnetic_order": "none"}, "notes_on_the_results": {"notes": ["The plasma frequency is 6.95 eV in the ab plane and 3.18 along c, with a root mean square of 5.96. On their own k-mesh, these sums have 0.27 states per eV and atom at the Fermi level.", "The resistivity times λ is 11.1 × 10⁻¹⁶ Ω m² in the ab plane and 40.9 along c, with a harmonic mean of 14.7."]}, "run_times": {"this_property": ["r²SCAN single point with band energies, 2 runs (8 atoms, 294 k-points): 17 s (bands at 60 k-points) and 20 s (bands at 144 k-points) on 4 vCPUs (AMD EPYC).", "r²SCAN single point with band energies, 7 runs (8 atoms, 294 k-points): from 11 s (bands at 320 k-points) to 37 s (bands at 2,025 k-points) on 16 vCPUs (AMD EPYC), summing to 1.9 min.", "BoltzTraP2, band interpolation and Boltzmann transport, 5 runs (8 atoms): from 9 s (5 bands, 60 irreducible k-points) to 44 s (5 bands, 2,025 irreducible k-points) on 4 vCPUs (AMD EPYC), summing to 92 s.", "Together these used 38 vCPU-minutes."]}}